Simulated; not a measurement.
{"formula": "Cu3AsO4", "space_group": "P-43m", "property": "electric field gradients and quadrupole couplings", "method": {"name": "r²SCAN", "program": "dft", "known_error": "In our tests on 74 crystals, 83 quadrupole couplings of various elements lay typically 10% from the measured ones, and within 25% four times in five, though small ones can be far off."}, "notes": ["The gradients are for atoms at rest. Vzz is the tensor's principal value of largest size. A coupling is the size of eQVzz/h, for the isotope's tabulated quadrupole moment Q (Stone, IAEA, INDC(NDS)-0833, 2021).", "The remaining notes are on the crystal's structure and ground state.", "r²SCAN binds monovalent Cu in oxides too weakly against divalent Cu and the metal, by about 0.1 eV for each Cu atom in our test against measurement. So it makes Cu₂O unstable against CuO and Cu, though the real one is stable.", "r²SCAN puts Cu's and Ag's filled d levels too high, so such a compound's gap is typically 0.8 to 1.5 eV too narrow, and can close."], "caution": "Some of these results are doubtful; see the notes after them.", "structure": {"cell": {"a": 4.577}, "sites": [["Cu", "3c", 0, 0.5, 0.5], ["As", "1a", 0, 0, 0], ["O", "4e", 0.2167, 0.2167, 0.2167]], "relaxed_in": "r²SCAN", "starting_structure": "a calculated one from the Open Quantum Materials Database"}, "values": {"sites": {"Cu": {"Vzz_1e21_V_per_m2": 5.6, "asymmetry": 0.0, "Vzz_axis": "along ⟨100⟩", "isotope": "63Cu", "quadrupole_coupling_size_MHz": 29.8, "highest_NQR_line_MHz": 14.9}, "As": {"Vzz_1e21_V_per_m2": 0.0}, "O": {"Vzz_1e21_V_per_m2": 12.0, "asymmetry": 0.0, "isotope": "17O", "quadrupole_coupling_size_MHz": 7.4, "highest_NQR_line_MHz": 2.22}}}, "ground_state": {"method": "r²SCAN", "program": "dft", "energy_above_hull_meV_per_atom": 161, "magnetic_order": "none"}, "notes_on_the_results": {"notes": ["By Löwdin's projections, Cu's d orbitals hold 9.83 electrons, and dxy + dx²−y² − (dxz + dyz)/2 − dz² is 0.00, with z along the axis of Vzz. These counts move charge from anions to cations, so they compare only between sites with like neighbours, and to about 0.03 electron. A positive imbalance makes Vzz more positive, but uneven p orbitals, which aren't counted, often outweigh it.", "At O, a coarser mesh of k-points may change the gradient by up to a quarter, or by 0.04 × 10²¹ V/m² where it is small."]}, "run_times": {"this_property": ["r²SCAN single point with electric field gradients, 2 runs (8 atoms): 14 s (2,048 k-points) and 21 s (4,394 k-points) on 4 vCPUs (AMD EPYC).", "r²SCAN single point (8 atoms, 11×11×11 k-mesh): 11 s on 4 vCPUs (AMD EPYC).", "Together these used 3.1 vCPU-minutes."]}}